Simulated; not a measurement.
{"property": "formation energy and charge levels of a defect in a 2D semiconductor or insulator", "host": "monolayer WSe₂ (2H)", "formula": "WSe2", "defect": "Au on a site of W", "symbol": "Au_W", "series": ["Atoms on a site of W, in monolayer WSe₂, with what is put in changing", "Monolayers with Au on the site of a cation, with the host changing"], "method": "Plane-wave PAW DFT in our DFT code, on a free-standing monolayer that repeats only in its plane, with no symmetry and no vibrations. r²SCAN+rVV10 made 94 rough relaxations in a cell of 48 sites at one k-point, from different sites, remade bonds, random moves and net spins, and from the lowest neutral shapes among 120 relaxations in the learned potential PET-MAD and in another. r²SCAN+rVV10 relaxed the lowest few at each charge in the main cell of 108 sites at Γ, and HSE06, which has no dispersion here, relaxed the lowest few of those, and each charge's shape at the next. r²SCAN+rVV10 also tried HSE06's lowest. rev-vdW-DF2 relaxed only r²SCAN+rVV10's lowest, or failing that HSE06's. Each of these three functionals has its own lattice, which is held. Forces were brought under 0.025 eV/Å. The charges from −2 to +2 were tried. The screened hybrid is a single point on HSE06's structure. It is r²SCAN with a share of exact exchange that follows the sheet's calculated screening, from 6% at short range to 100% at long range. Spin–orbit coupling is only in the values that name it, which are single points with any moment along the normal. Each listed charge's lowest state in the main cell was tested by our DFT code's search for lower electronic states. A charged cell is corrected to a lone defect by our own form of the dielectric-slab correction (after Komsa and others, Phys. Rev. X 4, 031044), with r²SCAN+rVV10's static polarisabilities and the far atoms' potentials.", "lab_check_and_known_error": "This kind missed its lab check for levels, sites and ionisation energies, and passed it for the type of doping. The levels were measured by tunnelling in Mo and W dichalcogenides on substrates, while these sheets are free, and are themselves uncertain by 0.1 to 0.35 eV. With spin–orbit shifts added, HSE06's one-electron levels missed 21 measured depths by 0.30 eV on average (14% of the gap, against a mark of 10%), mostly by being shallower, and ordered 87% of clearly different pairs rightly. Its charge transition levels missed 12 by 0.29 eV (15%), the screened hybrid's by 0.27 (14%), and both ordered only 55% rightly. HSE06 had the measured type of doping in 24 of 26 cases, and the site, shape or spin in 10 of 14, some of them measured on thicker crystals, and two hosts' ionisation energies missed by 3% on average. Before doubtful measurements were set aside those were 25 of 29, 10 of 15 and, for three hosts, 6%. No formation energy was checked against a measurement. In r²SCAN+rVV10, and mostly in Mo and W dichalcogenides, a cell about twice as large moved formation energies and levels by 0.02 eV on average (under 1% of the mean energy or gap), though a shallow carrier's can move by 0.2. In that functional VASP repeated 49 formation energies to 0.02 eV on average (0.7% of their mean size), and 99 levels to under 0.01 eV (0.3% of the gap). In 59 cases from across this kind, a search with three times the starts found an HSE06 state that was over 0.1 eV lower (4% of a typical gap) at 10 of 195 charges, by up to 0.85 eV, though at none in a Mo or W dichalcogenide.", "definitions": "A defect counts as named while its guests stay near their sites and no other atom leaves its own by most of a bond. Other defects of the same atoms, such as swaps, weren't searched in full. Charge transition levels are thermodynamic, between the lowest shapes and spins found at each charge, and include the weakly screened energy of charging a sheet in vacuum. Of the band gaps, only the screened hybrid's and G₀W₀'s have that energy too, so a level just beyond another method's edge (a negative depth) can be inside a free sheet's gap. The screened hybrid's depths can be a few tenths of an eV too large, as its gap is mostly wider than G₀W₀'s and lacks spin–orbit coupling. A substrate or a dielectric would narrow the gap, and make donors and acceptors shallower. A carrier spreads over the cell if its mean weight on the outer half of the atoms is over 60% of that on all. A charge that is only such a carrier isn't counted, and a method that doesn't hold a charge has no value for its levels. A defect that is positive at mid-gap acts as a donor, and one that is negative as an acceptor, while a neutral one may still be a deep trap. There two charges are given where a level lies within 0.1 eV, and a neutral defect's spread carrier counts as given up. The screening length is 2π times the in-plane polarisability. One-electron levels are Kohn–Sham eigenvalues above that method's valence band, aligned by the far atoms with no charge correction. They're among the ten bands on either side of the last filled one, less those that spread over the cell. Without spin or spin–orbit coupling each holds two electrons. HSE06's solid reservoirs have r²SCAN+rVV10's cells, which are scaled to its own minimum unless they hold layers, chains or molecules. In a limit that is rich in one of the host's elements, the monolayer sets the other's, and no further compound is considered. A method in which the monolayer is unstable against its elements has no such limits. Heights count from the bent sheet, and nearest atoms are in Å from the defect's middle, with z along the normal. Moments are Hirshfeld's. A small v is a vacancy.", "notes": ["Au_W(+1) has another spin within 0.05 eV in HSE06, so its spin is undecided.", "Au_W(+1) has opposed moments in HSE06, which favours them, so it may be a broken-symmetry stand-in for the true spin state. Its largest moment is 0.4 μB there, and 0.4 in r²SCAN+rVV10.", "Au_W(-1) has another spin within 0.05 eV in HSE06, so its spin is undecided.", "Au_W(-1) ended with other moments in r²SCAN+rVV10 with spin–orbit coupling than it started with.", "In HSE06 the level to the charge +2 lies well inside the valence band, and isn't listed.", "In the screened hybrid the charge -2 is stable over less than 0.15 eV, which is within the method's error."], "host_values": {"lattice_constants_Å": {"HSE06": [3.287], "r²SCAN+rVV10": [3.299], "rev-vdW-DF2": [3.304]}, "bonds_in_HSE06_Å": {"W–Se": [2.52]}, "band_gap_eV": {"HSE06": 2.08, "screened hybrid": 2.58, "r²SCAN+rVV10": 1.7, "rev-vdW-DF2": 1.6, "r²SCAN+rVV10 with spin–orbit coupling": 1.41, "G₀W₀ from r²SCAN, on HSE06's structure": 2.35}, "valence_band_from_the_vacuum_eV": {"HSE06": -5.47, "screened hybrid": -5.77, "r²SCAN+rVV10": -5.34, "rev-vdW-DF2": -5.31, "r²SCAN+rVV10 with spin–orbit coupling": -5.09}, "static_screening_length_in_r²SCAN+rVV10_Å": 44.1, "formation_energy_eV_per_formula_unit": {"HSE06": -1.94, "r²SCAN+rVV10": -1.62, "rev-vdW-DF2": -1.48}}, "formation_energy_when_neutral_eV": {"from fcc Au and bcc W": {"HSE06": 5.86, "r²SCAN+rVV10": 5.45, "rev-vdW-DF2": 5.34}, "on the two limits": "They are lower bounds, since a guest's own compounds with the host's elements may form first, which can raise them by several eV.", "W-rich, with Au from fcc Au": {"HSE06": 5.86, "r²SCAN+rVV10": 5.45, "rev-vdW-DF2": 5.34}, "Se-rich, with Au from fcc Au": {"HSE06": 3.91, "r²SCAN+rVV10": 3.83, "rev-vdW-DF2": 3.85}}, "charge_with_the_Fermi_level_at_mid_gap": {"HSE06": "0", "screened hybrid": "0", "r²SCAN+rVV10": "0", "rev-vdW-DF2": "0"}, "charges_stable_within_the_gap": {"HSE06": [1, 0, -1], "screened hybrid": [1, 0, -1, -2]}, "charge_transition_levels": [{"transition": "(+1/0)", "from_the_vacuum_eV": {"HSE06": -5.04, "screened hybrid": -5.05, "r²SCAN+rVV10": -5.04, "rev-vdW-DF2": -4.97, "r²SCAN+rVV10 with spin–orbit coupling": -4.98}, "above_the_valence_band_eV": {"HSE06": 0.44, "screened hybrid": 0.72, "r²SCAN+rVV10": 0.3, "rev-vdW-DF2": 0.34, "r²SCAN+rVV10 with spin–orbit coupling": 0.11}, "below_the_conduction_band_eV": {"HSE06": 1.64, "screened hybrid": 1.86, "r²SCAN+rVV10": 1.4, "rev-vdW-DF2": 1.26, "r²SCAN+rVV10 with spin–orbit coupling": 1.31}}, {"transition": "(0/-1)", "from_the_vacuum_eV": {"HSE06": -4.11, "screened hybrid": -4.14, "r²SCAN+rVV10": -4.18, "rev-vdW-DF2": -4.31, "r²SCAN+rVV10 with spin–orbit coupling": -4.19}, "above_the_valence_band_eV": {"HSE06": 1.36, "screened hybrid": 1.62, "r²SCAN+rVV10": 1.16, "rev-vdW-DF2": 1.0, "r²SCAN+rVV10 with spin–orbit coupling": 0.9}, "below_the_conduction_band_eV": {"HSE06": 0.72, "screened hybrid": 0.95, "r²SCAN+rVV10": 0.54, "rev-vdW-DF2": 0.6, "r²SCAN+rVV10 with spin–orbit coupling": 0.51}}, {"transition": "(-1/-2)", "from_the_vacuum_eV": {"HSE06": -3.24, "screened hybrid": -3.26, "r²SCAN+rVV10": -3.29, "rev-vdW-DF2": -3.36, "r²SCAN+rVV10 with spin–orbit coupling": -3.28}, "above_the_valence_band_eV": {"HSE06": 2.24, "screened hybrid": 2.5, "r²SCAN+rVV10": 2.05, "rev-vdW-DF2": 1.95, "r²SCAN+rVV10 with spin–orbit coupling": 1.81}, "below_the_conduction_band_eV": {"HSE06": -0.16, "screened hybrid": 0.07, "r²SCAN+rVV10": -0.35, "rev-vdW-DF2": -0.35, "r²SCAN+rVV10 with spin–orbit coupling": -0.4}}], "agreement_of_the_methods": "HSE06, r²SCAN+rVV10 and rev-vdW-DF2 agree on the sign of the formation energy from the elements, and span 0.52 eV, or 9% of the largest. HSE06, screened hybrid, r²SCAN+rVV10 and rev-vdW-DF2 agree on its charge at mid-gap. From the vacuum, the 4 functionals' (+1/0) levels span 0.08 eV, or 4% of HSE06's gap. From the vacuum, the 4 functionals' (0/-1) levels span 0.20 eV, or 10% of HSE06's gap. From the vacuum, the 4 functionals' (-1/-2) levels span 0.12 eV, or 6% of HSE06's gap.", "states": [{"charge": 1, "method": "HSE06", "net_spin_μB": 0, "structure": "One Au lies 0.23 Å along the normal and 0.58 Å sideways from a site of W, with 5 Se at 2.48 (×4) and 2.71 Å and 4 W at 2.93 (×2) and 3.50 (×2) Å. From it, that site's other neighbours are 1 Se at 3.37 Å.", "largest_moments_μB": ["W 0.43", "W -0.43", "W -0.28", "W 0.28"], "Bader_charges_e": ["Au +0.01"], "one_electron_levels_in_the_gap_eV": {"HSE06": ["0.01: up, filled, 79% on Se, 17% on W", "0.17: up, filled, 62% on W, 36% on Se", "1.04: up, empty, 50% on W, 41% on Se, 9% on Au", "1.09: up, empty, 59% on Se, 27% on W, 15% on Au", "1.23: up, empty, 49% on W, 43% on Se, 8% on Au", "0.01: down, filled, 79% on Se, 17% on W", "0.17: down, filled, 62% on W, 36% on Se", "1.04: down, empty, 50% on W, 41% on Se, 9% on Au", "1.09: down, empty, 58% on Se, 27% on W, 15% on Au", "1.23: down, empty, 49% on W, 44% on Se, 8% on Au"], "r²SCAN+rVV10 with spin–orbit coupling": ["0.01 (×2): filled", "0.46 (×2): empty", "0.50: empty", "0.54: empty", "0.60: empty", "0.66: empty"]}, "charge_correction_eV": 0.73, "nearest_atoms": ["Au 0.00 0.00 0.26", "Se 0.00 2.43 1.47", "Se 1.71 -0.37 -1.49", "Se -1.70 -0.37 -1.49", "Se -1.89 -0.46 1.80", "Se 1.89 -0.46 1.80", "Se 0.00 2.65 -1.81", "W -1.76 -2.34 0.11", "W 1.77 -2.34 0.11", "W 1.66 3.49 -0.11", "W -1.66 3.49 -0.11", "W 3.45 0.59 0.04", "W -3.45 0.59 0.04", "Se 0.00 -3.24 1.73", "Se 0.00 -3.19 -1.54"], "next_states_found": [{"higher_by_eV": {"HSE06": 0.01}, "net_spin_μB": 2, "structure": "One Au lies 0.23 Å along the normal and 0.56 Å sideways from a site of W, with 5 Se at 2.48 (×4) and 2.71 Å and 4 W at 2.94 (×2) and 3.51 (×2) Å. From it, that site's other neighbours are 1 Se at 3.36 Å."}, {"higher_by_eV": {"HSE06": 0.28}, "net_spin_μB": 4, "structure": "One Au lies 0.53 Å sideways from a site of W, with 6 Se at 2.48 (×4) and 2.95 (×2) Å and 4 W at 2.98 (×2) and 3.48 (×2) Å."}]}, {"charge": 0, "method": "HSE06", "net_spin_μB": 3, "structure": "One Au lies 0.14 Å along the normal and 0.58 Å sideways from a site of W, with 5 Se at 2.46 (×4) and 2.90 Å and 4 W at 2.94 (×2) and 3.49 (×2) Å. From it, that site's other neighbours are 1 Se at 3.29 Å.", "largest_moments_μB": ["W 0.49", "W 0.49", "W 0.33", "W 0.32", "W 0.27", "W 0.26", "Au 0.15"], "Bader_charges_e": ["Au +0.04"], "one_electron_levels_in_the_gap_eV": {"HSE06": ["0.11: up, filled, 84% on Se, 12% on W", "0.23: up, filled, 65% on W, 33% on Se", "0.36: up, filled, 61% on W, 36% on Se", "0.55: up, filled, 54% on W, 38% on Se, 9% on Au", "1.37: up, empty, 70% on Se, 20% on Au, 10% on W", "1.79: up, empty, 71% on W, 28% on Se", "0.24: down, filled, 86% on Se, 10% on W", "1.29: down, empty, 61% on W, 36% on Se", "1.33: down, empty, 53% on W, 38% on Se, 9% on Au", "1.52 (×2): down, empty, 50% on Se, 40% on W, 11% on Au"], "r²SCAN+rVV10 with spin–orbit coupling": ["0.04: filled", "0.21: filled", "0.38: filled", "0.60: empty", "0.73: empty", "0.79: empty", "0.87: empty", "0.90: empty", "1.23: empty"]}, "nearest_atoms": ["Au 0.00 0.00 -0.16", "Se 1.72 -0.38 1.55", "Se -1.72 -0.38 1.55", "Se -1.84 -0.44 -1.75", "Se 1.84 -0.44 -1.75", "Se 0.00 2.54 -1.55", "Se 0.00 2.66 1.76", "W 1.74 -2.37 -0.07", "W -1.74 -2.37 -0.07", "W -1.64 3.54 0.06", "W 1.64 3.54 0.06", "W 3.44 0.56 -0.03", "W -3.44 0.56 -0.03", "Se 0.00 -3.25 -1.70", "Se 0.00 -3.22 1.59"], "next_states_found": [{"higher_by_eV": {"HSE06": 0.06}, "net_spin_μB": 1, "structure": "One Au lies 0.60 Å sideways from a site of W, with 4 Se at 2.46 Å and 4 W at 2.94 (×2) and 3.49 (×2) Å. From it, that site's other neighbours are 2 Se at 3.08 and 3.18 Å."}, {"higher_by_eV": {"HSE06": 0.06}, "net_spin_μB": 1, "structure": "One Au lies 0.27 Å along the normal and 0.60 Å sideways from a site of W, with 5 Se at 2.46 (×2), 2.48, 2.50 and 2.67 Å and 4 W at 2.90, 2.92, 3.50 and 3.57 Å. From it, that site's other neighbours are 1 Se at 3.38 Å."}]}, {"charge": -1, "method": "HSE06", "net_spin_μB": 2, "structure": "One Au lies 0.17 Å along the normal and 0.63 Å sideways from a site of W, with 5 Se at 2.46 (×2), 2.48 (×2) and 2.87 Å and 4 W at 2.91 (×2), 3.48 and 3.55 Å. From it, that site's other neighbours are 1 Se at 3.32 Å.", "largest_moments_μB": ["W 0.57", "W 0.30", "W 0.24", "W 0.22", "Au 0.13", "Se 0.09", "Se 0.06"], "Bader_charges_e": ["Au +0.04"], "one_electron_levels_in_the_gap_eV": {"HSE06": ["0.27: up, filled, 84% on Se, 12% on W", "0.42: up, filled, 61% on W, 36% on Se", "0.66: up, filled, 62% on W, 36% on Se", "0.72: up, filled, 54% on W, 36% on Se, 9% on Au", "1.54: up, empty, 69% on Se, 20% on Au, 11% on W", "1.99: up, empty, 64% on W, 34% on Se", "0.37: down, filled, 85% on Se, 11% on W", "0.70: down, filled, 63% on W, 34% on Se", "1.44: down, empty, 56% on W, 35% on Se, 9% on Au", "1.58: down, empty, 49% on Se, 42% on W, 9% on Au", "1.66: down, empty, 57% on Se, 29% on W, 13% on Au"], "r²SCAN+rVV10 with spin–orbit coupling": ["0.05: filled", "0.13: filled", "0.30: filled", "0.39: filled", "0.45: filled", "0.55: filled", "0.84: empty", "0.89: empty", "0.94: empty", "1.01: empty"]}, "charge_correction_eV": 0.75, "nearest_atoms": ["Au 0.00 0.00 -0.20", "Se -1.73 -0.27 1.50", "Se -0.07 2.54 -1.53", "Se 1.70 -0.35 1.53", "Se -1.88 -0.36 -1.76", "Se 1.85 -0.43 -1.79", "Se -0.06 2.68 1.76", "W 1.73 -2.33 -0.09", "W -1.80 -2.29 -0.08", "W 1.55 3.59 0.06", "W -1.77 3.53 0.06", "W -3.48 0.70 -0.02", "W 3.43 0.57 -0.05", "Se -0.05 -3.19 -1.71", "Se -0.04 -3.15 1.56"], "next_states_found": [{"higher_by_eV": {"HSE06": 0.01}, "net_spin_μB": 0, "structure": "One Au lies 0.16 Å along the normal and 0.64 Å sideways from a site of W, with 5 Se at 2.45 (×3), 2.48 and 2.86 Å and 4 W at 2.91 (×2), 3.50 and 3.54 Å. From it, that site's other neighbours are 1 Se at 3.33 Å. Its moments are opposed (a broken-symmetry state), so this isn't a true gap between multiplets."}, {"higher_by_eV": {"HSE06": 0.04}, "net_spin_μB": 4, "structure": "One Au lies 0.24 Å along the normal and 0.54 Å sideways from a site of W, with 5 Se at 2.53 (×2), 2.59 (×2) and 2.74 Å and 4 W at 2.94 (×2) and 3.48 (×2) Å. From it, that site's other neighbours are 1 Se at 3.33 Å."}]}, {"charge": -2, "method": "HSE06", "net_spin_μB": 1, "structure": "One Au lies 0.70 Å sideways from a site of W, with 4 Se at 2.45 Å and 4 W at 2.88 (×2), 3.49 and 3.55 Å. From it, that site's other neighbours are 2 Se at 3.16 and 3.18 Å.", "largest_moments_μB": ["W 0.59", "W 0.15", "W -0.11", "W 0.08", "W 0.06"], "Bader_charges_e": ["Au +0.05"], "one_electron_levels_in_the_gap_eV": {"HSE06": ["0.39: up, filled, 88% on Se, 8% on W", "0.59: up, filled, 60% on W, 37% on Se", "0.74: up, filled, 63% on W, 35% on Se", "1.00: up, filled, 58% on W, 32% on Se, 10% on Au", "1.85: up, empty, 69% on Se, 21% on Au, 11% on W", "0.50: down, filled, 88% on Se, 8% on W", "0.81: down, filled, 65% on W, 34% on Se", "0.99: down, filled, 56% on W, 34% on Se, 10% on Au", "1.68: down, empty, 61% on W, 37% on Se", "1.87: down, empty, 69% on Se, 20% on Au, 11% on W"], "r²SCAN+rVV10 with spin–orbit coupling": ["0.20: filled", "0.29: filled", "0.37: filled", "0.56 (×2): filled", "0.76 (×2): filled", "1.03: empty", "1.19 (×2): empty"]}, "charge_correction_eV": 2.99, "nearest_atoms": ["Au 0.00 0.00 0.01", "Se 1.13 -1.42 1.64", "Se 1.12 -1.42 -1.64", "Se -0.59 1.69 -1.66", "Se -0.59 1.70 1.66", "Se -2.32 -1.40 1.63", "Se -2.33 -1.41 -1.64", "W 1.14 2.65 0.00", "W 2.86 -0.40 0.00", "W -3.97 -0.52 0.00", "W -2.28 -3.33 0.00", "W 1.09 -3.38 0.00", "W -2.26 2.66 0.00", "Se 2.73 1.53 1.64", "Se 2.73 1.53 -1.64"], "next_states_found": [{"higher_by_eV": {"HSE06": 0.06}, "net_spin_μB": 3, "structure": "One Au lies 0.23 Å along the normal and 0.62 Å sideways from a site of W, with 5 Se at 2.53 (×2), 2.56 (×2) and 2.76 Å and 3 W at 2.88, 2.90 and 3.47 Å. From it, that site's other neighbours are 1 Se at 3.35 Å."}, {"higher_by_eV": {"HSE06": 0.08}, "net_spin_μB": 1, "structure": "One Au lies 0.28 Å along the normal and 0.61 Å sideways from a site of W, with 5 Se at 2.46 (×2), 2.60 (×2) and 2.63 Å and 3 W at 2.87, 2.89 and 3.53 Å. From it, that site's other neighbours are 1 Se at 3.38 Å."}]}], "lowest_neutral_shapes_of_the_search": [{"method": "r²SCAN+rVV10, roughly, in the small cell", "above_the_lowest_eV": 0.0, "net_spin_μB": 3, "structure": "One Au lies 0.16 Å along the normal and 0.58 Å sideways from a site of W, with 5 Se at 2.48 (×4) and 2.85 Å and 4 W at 2.94 (×2) and 3.49 (×2) Å. From it, that site's other neighbours are 1 Se at 3.29 Å."}, {"method": "r²SCAN+rVV10, roughly, in the small cell", "above_the_lowest_eV": 0.32, "net_spin_μB": 5, "structure": "One Au lies on a site of W, with 6 Se at 2.64 Å and 6 W at 3.38 (×3) and 3.40 (×3) Å."}, {"method": "r²SCAN+rVV10, roughly, in the small cell", "above_the_lowest_eV": 0.35, "net_spin_μB": 1, "structure": "One Au lies 0.50 Å along the normal and 0.47 Å sideways from a site of W, with 4 Se at 2.52 (×3) and 2.58 Å and 4 W at 2.95, 2.97, 3.39 and 3.44 Å. From it, that site's other neighbours are 2 Se at 3.23 and 3.25 Å."}], "run_times": ["r²SCAN+rVV10 single point in our DFT code (48 atoms): 18 s on 4 vCPUs (AMD EPYC).", "r²SCAN+rVV10 rough relaxations of the search, up to eight in turn, in our DFT code, 22 runs (48 atoms): 57 to 2,920 s each on 4 vCPUs (AMD EPYC, Intel Xeon).", "relaxations with a learned potential, and not DFT (48 atoms): 12 s on one shared H100.", "relaxations with the learned potential PET-MAD, and not DFT (48 atoms): 126 s on 16 vCPUs (AMD EPYC).", "r²SCAN+rVV10 single point in our DFT code, 7 runs (108 atoms): 36 to 196 s each on 16 vCPUs (AMD EPYC, Intel Xeon).", "r²SCAN+rVV10 relaxation in our DFT code, 20 runs (108 atoms): 72 to 1,261 s each on 16 vCPUs (AMD EPYC, Intel Xeon).", "HSE06 single point in our DFT code (108 atoms): 14 s on one H200.", "HSE06 relaxation in our DFT code, 3 runs (108 atoms): 20 to 39 s each on one H100.", "HSE06 relaxation in our DFT code, 25 runs (108 atoms): 12 to 50 s each on one H200.", "HSE06 search for a lower electronic state in our DFT code, 4 runs (108 atoms): 51 to 60 s each on one H100.", "r²SCAN+rVV10 search for a lower electronic state in our DFT code, 8 runs (108 atoms): 227 to 4,284 s each on 16 vCPUs (AMD EPYC, Intel Xeon).", "screened hybrid single point in our DFT code (108 atoms): 24 s on one H100.", "screened hybrid single point with a search for a lower electronic state in our DFT code (108 atoms): 145 s on one H100.", "rev-vdW-DF2 single point in our DFT code (108 atoms): 27 s on 16 vCPUs (AMD EPYC).", "rev-vdW-DF2 relaxation with a search for a lower electronic state in our DFT code, 5 runs (108 atoms): 214 to 581 s each on 16 vCPUs (AMD EPYC, Intel Xeon).", "r²SCAN+rVV10 spin–orbit single point in our DFT code (108 atoms): 14 s on one H100.", "r²SCAN+rVV10 spin–orbit single point with a search for a lower electronic state in our DFT code, 2 runs (108 atoms): 44 to 46 s each on one H100.", "HSE06 search for a lower electronic state in our DFT code, 4 runs (108 atoms): 39 to 55 s each on one H200.", "screened hybrid single point with a search for a lower electronic state in our DFT code, 4 runs (108 atoms): 92 to 131 s each on one H200.", "r²SCAN+rVV10 spin–orbit single point with a search for a lower electronic state in our DFT code, 3 runs (108 atoms): 46 to 108 s each on one H200."]}